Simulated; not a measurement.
{"formula": "RuIn3", "space_group": "P4_2/mnm", "property": "vacancy", "of": {"defect": "Ru vacancy", "charge": 0}, "method": {"name": "r²SCAN supercell, relaxed in a fixed cell", "program": "dft", "known_error": "In 25 pure metals the vacancy's energy was 0.3 eV from the measured one on average and up to 1.1 eV off, and five vacancies other than O's in compounds with a gap were 0.2 to 1.1 eV too low; no alloy or metallic compound was checked, and of magnetic compounds only two oxides, whose O vacancies were 0.3 and 0.9 eV too high."}, "notes": ["It is in a supercell of 64 atoms that repeats every 12.3 Å.", "In the compound the chemical potential of Ru is at most its element's, and wherever it is lower, the vacancy costs less by as much.", "Only the neutral defect was calculated, though in a crystal with a gap a charged one may cost less.", "The remaining notes are on the crystal's structure and ground state.", "In an intermetallic compound, boride, carbide or silicide of a transition metal, the gap in r²SCAN can be too wide as well as too narrow."], "values": {"formation_energy_with_its_atom_put_in_its_element_eV": 2.14, "element_as": "hcp Ru (space group P6_3/mmc)", "change_of_net_moment_muB": 0.0}, "structure": {"cell": {"a": 7.022, "c": 7.297}, "sites": [["Ru", "4f", 0.156, 0.156, 0], ["In", "4c", 0, 0.5, 0], ["In", "8j", 0.3448, 0.3448, 0.2636]], "relaxed_in": "r²SCAN", "starting_structure": "a calculated one from the Materials Project"}, "ground_state": {"method": "r²SCAN", "program": "dft", "energy_above_hull_meV_per_atom": 0, "magnetic_order": "none"}, "notes_on_the_results": {"notes": ["With no atom moved, it would take 2.37 eV in a run without spin, and perhaps less with spin.", "Relaxing moves the nearest atoms: 8 In by 0.05 Å inwards on average; 1 Ru by under 0.01 Å. The only distance that shortens by 0.4 Å or more, to under 3.6 Å, is In–In, from 3.85 to 3.42 Å.", "The crystal's gap in r²SCAN is 0.39 eV, and the vacancy leaves 2.0 empty states in it, about 0.2 eV above the valence band. Its filled levels lie in the valence band or near it, so any electrons that it frees have gone there.", "A learned potential (PET-OMat) gave DFT its first guess, and found no other low minimum by pushing the atoms around this vacancy."]}, "run_times": {"this_property": ["The learned potential PET-OMat, relaxations of a supercell with a vacancy (63 atoms, 1 defect position): 23 s on 16 vCPUs (AMD EPYC).", "r²SCAN relaxation in a fixed cell, 2 runs (2×2×2 k-mesh): 4.7 min (64 atoms, 4 steps) and 6.1 min (63 atoms, 7 steps) on 16 vCPUs.", "r²SCAN single point, 4 runs (63 atoms): from 93 s (2×2×2 k-mesh) to 6.7 min (2×2×2 k-mesh, spin-polarised) on 16 vCPUs (Intel Xeon), summing to 18 min.", "r²SCAN single point (16 atoms, 32 k-points): 7 s on 4 vCPUs (AMD EPYC).", "Together these used 7.7 vCPU-hours.", "Its runs, timed or not, include those on the perfect crystal, but not any shared ones behind its element's energy."]}}